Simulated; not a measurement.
{"material": "amorphous Si₉₀Ba₁₀ oxynitride with 71% N", "family": "silicate glasses and oxynitrides", "design": {"base": "Si", "second": "Ba", "second_percent": 10, "third": null, "third_percent": 0, "fourth": null, "fourth_percent": 0, "nitrogen": 71}, "nominal_atomic_percent": {"Ba": 4.16, "N": 41.44, "O": 16.93, "Si": 37.47}, "method": "The learned potential PET-MAD-S 1.6 cooled 6 melts of about 100 atoms (starting temperature 3800 to 4200 K) at 84 to 93 K/ps, with its pressure corrected to DFT's, to 45% of their starting temperature, and then to 300 K in a few ps. r²SCAN+rVV10 then relaxed each glass's atoms and volume at 0 K. Springs kept the hot anions from pairing. So fast a quench leaves more disorder than a real glass has, and the composition may really crystallise or unmix. VASP then calculated the cells in r²SCAN+rVV10 at one k-point, without spin. A cell counts as relaxed if no force is over 0.15 eV/Å. A learned potential proposes how the ions follow a strain or a field, and directions in which it slides are pinned. That can leave one cell's modulus a fifth too high. The moduli are Voigt's averages, an upper bound. Neighbours are counted within 1.32 times the cation's usual distance to its three nearest anions, and their means are over the cations. The mean bond length averages each kind of bond's median. The formation energy is from the elements' crystals and molecules, whose runs had their own cutoff and k-meshes, with no correction. The electrons' responses are plain r²SCAN's. The spectrum is of independent electrons on a finer mesh, with the empty bands raised by HSE06's shift. Tauc's line is fitted where α is 30,000 to 200,000 per cm, and no gap is given where it ends well below the cells' lowest transitions. The index is at 633 nm, from ε∞ in a finite field, with that spectrum's dispersion.", "check_against_measurements": {"summary": "Against measurements on dense films and bulk glasses of oxides and oxynitrides, this method's mean error, and its root-mean-square error in a change, were: density 1% low and 5% (45 cases); Young's modulus 18% low and 21% (29 cases); index 1% high and 3% (34 cases); dielectric constant κ 3% low and 37% (76 cases); Tauc gap 13% low and 23% (31 cases, and 1 with no value). Over amorphous materials of all sorts, they were 1% high and 2% for 50 bond lengths, and 1% high and 13% for 53 coordination numbers. No formation energy or thermal conductivity was compared.", "properties": {"density": {"bar": "met", "least_change_taken_as_resolved": "12%"}, "Young's modulus": {"bar": "missed, with an error in a change of 21% (23% among films), against a bar of 11% and 64% for predicting no change", "least_change_taken_as_resolved": "26%"}, "refractive index": {"bar": "missed, with an error in a change of 4.1% among films, against a bar of 3.5% and 19% for predicting no change", "least_change_taken_as_resolved": "7%"}, "dielectric constant κ": {"bar": "missed, with an error in a change of 37% (45% among films), against a bar of 15% and 90% for predicting no change", "least_change_taken_as_resolved": "45%"}, "Tauc gap": {"bar": "missed, with an error in a change of 23%, against a bar of 9% and 39% for predicting no change", "least_change_taken_as_resolved": "26%"}, "mean bond length": {"bar": "missed, with an error in a change of 2.7% among films, against a bar of 2% and 22% for predicting no change", "least_change_taken_as_resolved": "4%"}, "mean coordination number": {"bar": "missed, with an error in a change of 13% (15% among films), against a bar of 10% and 69% for predicting no change", "least_change_taken_as_resolved": "17%"}}}, "density_g_per_cm3": {"mean": 3.247, "standard_error": 0.041, "cells": 6}, "youngs_modulus_gpa": {"mean": 159.517, "standard_error": 9.374, "cells": 6}, "refractive_index": {"mean": 1.896, "standard_error": 0.014, "cells": 4}, "static_dielectric_constant": {"mean": 8.813, "standard_error": 0.275, "cells": 4}, "tauc_gap_ev": {"mean": 4.586, "standard_error": 0.187, "cells": 4}, "mean_coordination": {"mean": 4.371, "standard_error": 0.06, "cells": 6}, "mean_bond_length_angstrom": {"mean": 1.929, "standard_error": 0.016, "cells": 6}, "formation_energy_ev_per_atom": {"mean": -1.591, "standard_error": 0.013, "cells": 6}, "reuss_lower_bound_on_youngs_modulus_gpa": 150.931, "neighbours": {"Ba": {"N": {"number": 5.04, "median_distance_angstrom": 2.943}, "O": {"number": 2.68, "median_distance_angstrom": 2.892}}, "N": {"Ba": {"number": 0.504, "median_distance_angstrom": 2.943}, "Si": {"number": 2.808, "median_distance_angstrom": 1.737}}, "O": {"Ba": {"number": 0.657, "median_distance_angstrom": 2.892}, "Si": {"number": 1.98, "median_distance_angstrom": 1.644}}, "Si": {"N": {"number": 3.106, "median_distance_angstrom": 1.737}, "O": {"number": 0.894, "median_distance_angstrom": 1.644}}}, "spectrum": {"note": "Near and below the gap it includes the defect states that so fast a quench leaves.", "photon_energy_ev": [3.6, 4.1, 4.6, 5.1, 5.6, 6.1, 6.6, 7.1, 7.6], "epsilon_2": [0.002, 0.037, 0.084, 0.192, 0.413, 0.765, 1.255, 1.88, 2.388]}, "notes_on_the_results": {"remarks": ["HSE06's highest filled and lowest empty levels at Γ, which may be a defect's, lie 3.77, 4.40, 3.30, 3.90 eV apart in the cells. It puts the six levels on each side of the gap 0.91 eV further apart, on average, than r²SCAN does.", "Tauc's line is fitted to the cells' mean r²SCAN spectrum of independent electrons, raised by that much, where α is 30,000 to 200,000 cm⁻¹. α first reaches 10,000 cm⁻¹ at 4.65 eV and 100,000 cm⁻¹ at 6.05 eV.", "The cells' own indices are 1.936, 1.887, 1.869, 1.891, and those cells' mean density is 3.273 g/cm³."]}, "run_times": ["melt and quench on the learned potential PET-MAD-S 1.6 (with VASP's single points, to correct its pressure), 6 runs (98 to 101 atoms): 6,258 to 6,778 s each on 4 vCPUs (AMD EPYC).", "r²SCAN+rVV10 relaxation in VASP, 6 runs (98 to 101 atoms): 233 to 662 s each on 16 vCPUs (AMD EPYC, Intel Xeon).", "r²SCAN response to a field in VASP, 4 runs (98 to 101 atoms): 668 to 1,296 s each on 16 vCPUs (AMD EPYC, Intel Xeon).", "r²SCAN+rVV10 force constants in VASP, 4 runs (98 to 101 atoms): 380 to 764 s each on 16 vCPUs (AMD EPYC, Intel Xeon).", "r²SCAN+rVV10 elastic constants in VASP, 6 runs (98 to 101 atoms): 618 to 1,226 s each on 16 vCPUs (AMD EPYC, Intel Xeon).", "HSE06 levels in VASP, 4 runs (98 to 101 atoms): 155 to 262 s each on 16 vCPUs (AMD EPYC).", "r²SCAN optical spectrum in VASP, 4 runs (98 to 101 atoms): 501 to 914 s each on 16 vCPUs (AMD EPYC, Intel Xeon)."]}